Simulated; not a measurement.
{"formula": "Ir3Au2In8", "space_group": "Cmmm", "property": "relaxed structure and formation energy", "method": {"name": "r²SCAN", "program": "dft", "known_error": "On alloys and other crystals with few anions or none in our tests, it missed measured formation enthalpies by 0.05 eV per atom and volumes by 1.5% on average. Its competing phases and elements may have used any of our builds. Put on one zero, their energies agreed within 0.13 meV per atom in nine of ten, but about one magnetic run in fifty ended in another state."}, "notes": ["A learned potential took the relaxation's first steps, and DFT finished it. No distortion of lower symmetry was looked for, except any that an order of spins or orbitals brings, so the crystal may be unstable against one.", "The values with spin–orbit coupling rest on a further run, with no atom moved. All the others leave it out.", "The hull is built from a list of measured and predicted phases of these elements, in the same method. Most of those were relaxed by a learned potential and then loosely by DFT, which in a few left the potential's cell as it was.", "In our tests the cohesive energies of 22 transition metals missed by 0.4 eV per atom on average, and a compound carries its elements' errors in proportion.", "The states at the Fermi level are averaged over about 0.1 eV.", "A label such as Ir1 counts that element's sites, in the structure's order.", "The formation energy is relative to fcc Ir, fcc Au and tetragonal In.", "Our list of phases has no other structure of this formula, so none was compared."], "structure": {"cell": {"a": 9.082, "b": 13.139, "c": 4.539}, "sites": [["Ir", "2a", 0, 0, 0], ["Ir", "4h", 0.2418, 0, 0.5], ["Au", "4i", 0, 0.2529, 0], ["In", "4j", 0, 0.1267, 0.5], ["In", "4j", 0, 0.3858, 0.5], ["In", "8p", 0.244, 0.3804, 0]], "relaxed_in": "r²SCAN", "before_relaxation": {"source": "a calculated one from the Alexandria database", "space_group": "Cmmm", "cell": {"a": 9.195, "b": 13.139, "c": 4.614}, "sites": [["Ir", "2a", 0, 0, 0], ["Ir", "4h", 0.2422, 0, 0.5], ["Au", "4i", 0, 0.2515, 0], ["In", "4j", 0, 0.1266, 0.5], ["In", "4j", 0, 0.3846, 0.5], ["In", "8p", 0.2428, 0.3803, 0]]}}, "values": {"formation_energy_eV_per_atom": -0.261, "energy_above_hull_meV_per_atom": 29, "cohesive_energy_eV_per_atom": 3.91, "band_gap_eV": 0.0, "states_at_fermi_level_per_eV_per_atom": 0.3, "unenhanced_sommerfeld_coefficient_mJ_per_K2_per_mol_of_atoms": 0.7, "density_g_per_cm3": 11.58, "volume_Å3_per_atom": 20.83, "magnetic_order": "none", "formation_energy_with_spin_orbit_eV_per_atom": -0.258, "band_gap_with_spin_orbit_eV": 0.0, "states_at_fermi_level_with_spin_orbit_per_eV_per_atom": 0.3, "dimensions_of_bonding": 3, "is_polar": false, "nearest_neighbours_Å": {"Ir–In": 2.76, "Au–In": 2.78}, "neighbours": {"Ir1": "8 In at 2.81 Å, 4 Ir at 3.16 Å and 2 Au at 3.32 Å", "Ir2": "8 In (6 at 2.76 and 2 at 2.78 Å) and 2 Ir at 3.16 Å", "Au": "8 In at 2.78 to 2.91 Å and 1 Ir at 3.32 Å", "In1": "4 Ir (2 at 2.76 and 2 at 2.81 Å), 2 Au at 2.81 Å and 6 In (4 at 3.25, 1 at 3.33 and 1 at 3.40 Å)", "In2": "2 Ir at 2.78 Å, 2 Au at 2.86 Å and 6 In (1 at 3.00, 4 at 3.17 and 1 at 3.40 Å)", "In3": "3 Ir (2 at 2.76 and 1 at 2.81 Å), 2 Au at 2.78 and 2.91 Å and 6 In at 3.14 to 3.43 Å"}, "lowest_mixture_of_other_formulas": [{"formula": "IrAuIn4", "space_group": "P4/mmm", "share_of_atoms": 0.923, "formation_energy_eV_per_atom": -0.314, "structure_is_from": "Alexandria"}, {"formula": "Ir", "share_of_atoms": 0.077}], "energy_above_that_mixture_meV_per_atom": 29}, "notes_on_the_results": {"notes": ["No lower state came from starting with parallel or opposed spins."]}, "run_times": {"relaxation_and_ground_state": ["The learned potential PET-MAD, first guess at the structure, which DFT may not use (13 atoms): 11 s on 4 vCPUs (AMD EPYC).", "r²SCAN single point, 8 runs (13 atoms): from 13 s (120 k-points, light settings) to 56 s (120 k-points, spin-polarised, light settings) on 4 vCPUs (Intel Xeon), summing to 4.2 min.", "r²SCAN single point, 5 runs: from 6 s (13 atoms, 336 k-points) to 54 s (26 atoms, 64 k-points, spin-polarised, light settings) on 16 vCPUs, summing to 2.6 min.", "r²SCAN relaxation, 2 runs (13 atoms): 16 s (128 k-points, 5 steps) and 30 s (336 k-points, 4 steps) on 16 vCPUs (Intel Xeon).", "r²SCAN single point with band energies (13 atoms, 180 k-points, bands at 156 k-points): 29 s on 16 vCPUs (Intel Xeon).", "r²SCAN single point with density of states (13 atoms, 105 k-points, 840-point k-mesh for the density of states): 25 s on 16 vCPUs (Intel Xeon).", "r²SCAN+SOC single point with density of states (13 atoms, 105 k-points, 840-point k-mesh for the density of states): 57 s on 16 vCPUs (Intel Xeon).", "Together these used 1.7 vCPU-hours."]}}